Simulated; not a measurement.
{"formula": "Na", "space_group": "R-3m", "property": "relaxed structure and formation energy", "method": {"name": "r²SCAN", "program": "dft", "known_error": "On elements in our tests, it missed measured volumes by 1.5% on average. Its competing phases and elements may have used any of our builds. Put on one zero, their energies agreed within 0.13 meV per atom in nine of ten, but about one magnetic run in fifty ended in another state."}, "notes": ["A learned potential took the relaxation's first steps, and DFT finished it. No distortion of lower symmetry was looked for, except any that an order of spins or orbitals brings, so the crystal may be unstable against one.", "The hull is built from a list of measured and predicted phases of these elements, in the same method. Most of those were relaxed by a learned potential and then loosely by DFT, which in a few left the potential's cell as it was.", "The states at the Fermi level are averaged over about 0.1 eV.", "A label such as Na1 counts that element's sites, in the structure's order.", "The formation energy is relative to bcc Na."], "structure": {"cell": {"a": 3.77, "c": 27.604}, "sites": [["Na", "3a", 0, 0, 0], ["Na", "6c", 0, 0, 0.2222]], "relaxed_in": "r²SCAN", "before_relaxation": {"source": "a calculated one from the Materials Project", "space_group": "R-3m", "cell": {"a": 3.702, "c": 28.095}, "sites": [["Na", "3a", 0, 0, 0], ["Na", "6c", 0, 0, 0.2222]]}}, "values": {"formation_energy_eV_per_atom": 0.0, "energy_above_hull_meV_per_atom": 0, "cohesive_energy_eV_per_atom": 1.08, "band_gap_eV": 0.0, "states_at_fermi_level_per_eV_per_atom": 0.45, "unenhanced_sommerfeld_coefficient_mJ_per_K2_per_mol_of_atoms": 1.07, "density_g_per_cm3": 1.01, "volume_Å3_per_atom": 37.75, "magnetic_order": "none", "dimensions_of_bonding": 3, "is_polar": false, "nearest_neighbours_Å": {"Na–Na": 3.76}, "neighbours": {"Na1": "12 Na (6 at 3.76 and 6 at 3.77 Å) [cuboctahedron]", "Na2": "12 Na (6 at 3.76 and 6 at 3.77 Å) [anticuboctahedron]"}}, "measured": ["Measured on Na (bcc, Im-3m): Sommerfeld coefficient 1.38 mJ/(K²·mol of atoms).", "Measured on Na (phase not stated): Sommerfeld coefficient 1.38 mJ/(K²·mol of atoms) (polycrystal, as first cast; partly transformed to low-temperature phase, low-temperature calorimetry).", "Measured on Na (bcc, Im-3m): band gap 0 eV (a metal, no gap).", "Measured on Na (phase not stated): band gap 0 eV (a metal, no gap).", "Measured on Na (bcc, Im-3m): cohesive energy 1.11 eV per atom.", "Measured on Na (bcc (W type), Im-3m): cohesive energy 108.4 kJ/mol, or 1.123 eV per atom (sublimation enthalpy).", "Measured on Na (bcc): cohesive energy 108 kJ/mol (heat of atomization).", "Measured on Na (cubic, Im-3m): density 0.971 g/cm³ (298 K).", "Measured on Na (Im-3m): density 970 kg/m³ (at STP).", "Measured on Na (Im-3m): volume 39.49 Å³/atom (293 K, diffraction)."], "notes_on_the_results": {"notes": ["Another structure of this formula, a measured one (COD 9011002) in space group Im-3m, is level with the crystal, and has nearly the same volume.", "No moments survive from a start with parallel spins."]}, "run_times": {"relaxation_and_ground_state": ["r²SCAN single point (3 atoms, 100 k-points, spin-polarised): 6 s on 4 vCPUs (AMD EPYC).", "r²SCAN relaxation (3 atoms, 432 k-points, 5 steps): 11 s on 4 vCPUs (AMD EPYC).", "r²SCAN relaxation (3 atoms, 2,700 k-points, 4 steps): 9 s on 16 vCPUs (AMD EPYC).", "r²SCAN single point with band energies (3 atoms, 432 k-points, bands at 267 k-points): 9 s on 4 vCPUs (AMD EPYC).", "Together these used 4.1 vCPU-minutes."]}}